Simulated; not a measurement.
{"formula": "TiW", "space_group": "P2_1/m", "property": "surface energy and work function", "of": {"face": "(0 0 1)", "termination": "Ti3W, with 4 W at 2.23 Å beneath it as cut"}, "method": {"name": "r²SCAN on a slab", "program": "our DFT code", "known_error": "In our r²SCAN tests on four faces of Fe and Ni, work functions were 0.25 to 1.0 eV too low, and Fe's mean surface energy matched measurement; other magnets' are untested."}, "notes": ["The slab was started in the crystal's magnetic order, and no other was tried at the face.", "The surface stress is rough: in our test on one face of a metal, it went from 0.8 to 1.9 N/m with the mesh and the thickness.", "The moments are sizes, for each element's outermost atoms, however deep those lie. Each is within a sphere whose radius is about 0.4 of its atom's shortest bond, so a change in that bond at the face changes the value by that alone.", "The cut breaks 28.0 Ti–Ti (2.78 to 3.21 Å) and 28.0 Ti–W (2.84 to 3.26 Å) bonds per nm², for the two new faces together.", "The slab is bare and stoichiometric. A learned potential (PET-OMat) chose its cut and starting positions, from which r²SCAN relaxed it. A reconstruction may have been missed, and no other thickness was tried.", "The values leave out spin–orbit coupling.", "The remaining notes are on the crystal's structure and ground state.", "r²SCAN can give a metal moments that are too large, or that the real one lacks, and can choose the wrong order."], "structure": {"cell": {"a": 6.355, "b": 4.496, "c": 6.967, "beta": 103.06}, "sites": [["Ti", "2e", 0.0347, 0.25, 0.1675], ["Ti", "2e", 0.5488, 0.25, 0.1689], ["Ti", "2e", 0.7066, 0.25, 0.8269], ["W", "2e", 0.2067, 0.25, 0.8255], ["W", "2e", 0.373, 0.25, 0.5013], ["W", "2e", 0.8783, 0.25, 0.5069]], "relaxed_in": "r²SCAN", "starting_structure": "a calculated one from the Open Quantum Materials Database", "slab": {"atoms": 24, "thickness_A": 13.6, "surface_cell": {"a": 4.5, "b": 6.36, "gamma": 90.0}}}, "values": {"surface_energy_J_per_m2": 2.24, "work_function_eV": 4.42, "tensile_surface_stress_averaged_over_directions_N_per_m": 1.1, "outer_atoms_move_out_from_slab_middle_A": {"Ti": -0.04, "W": -0.14}, "moment_within_spheres_of_topmost_atoms_μB": {"Ti": {"least": 0.49, "greatest": 0.88}}, "their_moment_within_spheres_in_the_crystal_μB": {"Ti": {"least": 0.19, "greatest": 0.61}}}, "ground_state": {"method": "r²SCAN", "program": "our DFT code", "energy_above_hull_meV_per_atom": 68, "magnetic_order": "antiferromagnetic"}, "repeats": [{"of": "a slab", "report": ["VASP repeated this slab, with its atoms where our DFT code left them. Its figures, with our DFT code's in brackets, are: surface energy 2.24 J/m² (2.24 J/m²); surface stress 1.1 N/m (1.1 N/m); work function 4.42 eV (4.42 eV).", "Its runs were for 2 slabs together."]}], "notes_on_the_results": {"notes": ["The remaining notes are on the crystal's structure and ground state.", "Another structure of this formula, one from OQMD in space group Cmmm, lies 22 meV per atom below the crystal."]}, "run_times": {"this_property": ["The learned potential PET-OMat, first guess at the structure, which DFT may not use (24 atoms): 8 s on 4 vCPUs (AMD EPYC).", "The learned potential PET-OMat, screening and relaxations of candidate slabs, 3 runs (at most 96 atoms): from 58 s (1 face) to 2.5 min (14 faces) on 16 vCPUs, summing to 4.8 min.", "Our DFT code, r²SCAN relaxation in a fixed cell, 3 runs (spin-polarised, cell with vacuum): from 95 s (24 atoms, 54 k-points, 6 steps) to 3.9 min (48 atoms, 27 k-points, 6 steps) on 16 vCPUs (AMD EPYC), summing to 9.4 min.", "Our DFT code, r²SCAN single point, 6 runs (spin-polarised): from 79 s (24 atoms, 117 k-points, cell with vacuum) to 2.4 min (24 atoms, 572 k-points) on 16 vCPUs (AMD EPYC), summing to 12 min.", "Together these used 7.1 vCPU-hours.", "These runs were for 3 cuts of its faces together."]}}